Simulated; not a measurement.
{"formula": "KBe4P3", "space_group": "P4/mmm", "property": "refractive index and optical absorption", "method": {"name": "r²SCAN by independent particles, moved to HSE06's gap, without excitons, local fields, phonons or spin–orbit coupling", "program": "dft", "known_error": "In our tests on 54 crystals with direct gaps over 1.2 eV, it missed the refractive index measured below the gap by 3% on average, while Abbe numbers were about a quarter too high, and absorption near the edge was often only half the measured."}, "notes": ["The onsets share the error of HSE06's gap. In our tests on 150 semiconductors to which it gave 1 to 4 eV, HSE06 missed the measured gap by 0.3 eV on average, and was up to about 1 eV too narrow in ionic ones."], "caution": "Some of these results are doubtful; see the notes after them.", "structure": {"cell": {"a": 3.633, "c": 9.52}, "sites": [["K", "1a", 0, 0, 0], ["Be", "4i", 0, 0.5, 0.3522], ["P", "1b", 0, 0, 0.5], ["P", "2h", 0.5, 0.5, 0.2306]], "relaxed_in": "r²SCAN", "starting_structure": "a calculated one, made by putting other elements into a structure from the Materials Project or the Crystallography Open Database and relaxing it with the learned potential PET-OMat"}, "values": {"refractive_index_at_long_wavelengths": 2.77, "electronic_permittivity": 7.7, "refractive_index_at_589_nm": 2.91, "refractive_index_at_589_nm_by_polarisation": {"across c": 2.91, "along c": 2.92}, "birefringence_at_long_wavelengths": 0.111, "birefringence_at_589_nm": 0.009, "abbe_number": null, "onset_of_direct_absorption_at_1_per_μm_eV": 1.65, "onset_above_band_gap_eV": 0.33, "onset_of_direct_absorption_at_10_per_μm_eV": 4.03, "direct_absorption_at_589_nm_per_μm": 3.1, "efficiency_of_an_ideal_solar_cell_0.5_μm_thick_by_direct_absorption_percent": 21.2}, "ground_state": {"method": "r²SCAN", "program": "dft", "energy_above_hull_meV_per_atom": 0, "magnetic_order": "none"}, "notes_on_the_results": {"notes": ["Every transition is moved up by 0.36 eV, which makes the least direct gap 1.65 eV, as in HSE06. The band gap in HSE06 is 1.32 eV, and without phonons nothing is absorbed between the two.", "The transition across r²SCAN's least direct gap, at Γ, is allowed: its Kane energy 2|p|²/m is 2.27 eV, as a mean over polarisations (3.4 across c and 0.00 along c). That is summed over the 2 transitions within about 0.03 eV of the lowest.", "Some polarisation reaches 1 per μm at 1.65 eV, and at 2.21 eV all of them do, a spread of 0.56 eV. By axis, it is first reached at 1.65 eV across c and 2.21 eV along c.", "Up to 9 eV, the mean ε₂, smoothed by 0.1 eV, has peaks of 1.1 at 1.8 eV, 18 at 4.8 eV and 20 at 5.7 eV.", "Light of 589 nm lies above the direct gap, so the index there is the real part of a complex one, which we haven't tested and which can change fast with the wavelength. The mean index rises by 0.0652 from 656 to 486 nm, for an Abbe number of 29.4, which doesn't count, since the crystal absorbs at or near those wavelengths.", "Sunlight (AM1.5G) offers 35.4 mA/cm² above the band gap of 1.32 eV, of which a film 500 nm thick on a mirror, with no reflection at its front, absorbs 22.7 by direct transitions. With only the radiative loss of a perfect absorber with that gap, a film's efficiency would be 21.2%. With so indirect a gap a real film also absorbs with a phonon's help, as silicon does, and could be far more efficient.", "The remaining notes are on the crystal's structure and ground state.", "At its size, the gap in r²SCAN is typically 20 to 40% too narrow, by our tests, and can be under half the real one."]}, "run_times": {"this_property": ["HSE06 single point (8 atoms, 128 k-points): 9 s on 16 vCPUs (AMD EPYC).", "r²SCAN single point with independent-particle optics (8 atoms, 128 k-points, 43 bands, k·p interpolation between the k-points): 18 s on 4 vCPUs (Intel Xeon).", "r²SCAN single point with independent-particle optics (8 atoms, 128 k-points, 1 k-point for the optics, 12 empty bands): 7 s on 4 vCPUs (Intel Xeon).", "Together these used 4.1 vCPU-minutes."]}}